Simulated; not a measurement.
{"formula": "LaRhIr2Ga4", "space_group": "R-3m", "property": "relaxed structure and formation energy", "method": {"name": "r²SCAN", "program": "dft", "known_error": "On alloys and other crystals with few anions or none in our tests, it missed measured formation enthalpies by 0.05 eV per atom and volumes by 1.5% on average. Its competing phases and elements may have used any of our builds. Put on one zero, their energies agreed within 0.13 meV per atom in nine of ten, but about one magnetic run in fifty ended in another state."}, "notes": ["A learned potential took the relaxation's first steps, and DFT finished it. No distortion of lower symmetry was looked for, except any that an order of spins or orbitals brings, so the crystal may be unstable against one.", "The values with spin–orbit coupling rest on a further run, with no atom moved. All the others leave it out.", "The hull is built from a list of measured and predicted phases of these elements, in the same method. Most of those were relaxed by a learned potential and then loosely by DFT, which in a few left the potential's cell as it was.", "In our tests the cohesive energies of 22 transition metals missed by 0.4 eV per atom on average, and a compound carries its elements' errors in proportion.", "The states at the Fermi level are averaged over about 0.1 eV.", "A label such as Ga1 counts that element's sites, in the structure's order.", "The formation energy is relative to double hcp La, fcc Rh, fcc Ir and α-Ga.", "Our list of phases has no other structure of this formula, so none was compared."], "values": {"formation_energy_eV_per_atom": -0.696, "energy_above_hull_meV_per_atom": 69, "cohesive_energy_eV_per_atom": 5.07, "band_gap_eV": 0.0, "states_at_fermi_level_per_eV_per_atom": 0.36, "unenhanced_sommerfeld_coefficient_mJ_per_K2_per_mol_of_atoms": 0.84, "density_g_per_cm3": 10.85, "volume_Å3_per_atom": 17.32, "magnetic_order": "none", "formation_energy_with_spin_orbit_eV_per_atom": -0.686, "band_gap_with_spin_orbit_eV": 0.0, "states_at_fermi_level_with_spin_orbit_per_eV_per_atom": 0.37, "dimensions_of_bonding": 3, "is_polar": false, "nearest_neighbours_Å": {"Rh–Ga": 2.54, "Ir–Ga": 2.57, "La–Ga": 3.11}, "neighbours": {"La": "6 Ga at 3.11 Å", "Rh": "8 Ga (2 at 2.54 and 6 at 2.61 Å) and 6 Ir at 3.00 Å", "Ir": "7 Ga (3 at 2.57, 3 at 2.58 and 1 at 2.65 Å) and 3 Rh at 3.00 Å", "Ga1": "4 Ir (3 at 2.58 and 1 at 2.65 Å), 3 Rh at 2.61 Å and 6 Ga (3 at 2.94 and 3 at 3.06 Å)", "Ga2": "1 Rh at 2.54 Å, 3 Ir at 2.57 Å, 3 Ga at 2.94 Å and 3 La at 3.11 Å"}, "shortest_distances_of_other_pairs_Å": {"La–Ir": 3.66}, "lowest_mixture_of_other_formulas": [{"formula": "La2Ir3Ga5", "space_group": "Ibam", "share_of_atoms": 0.469, "formation_energy_eV_per_atom": -0.831, "structure_is_from": "Alexandria"}, {"formula": "RhGa", "space_group": "Pm-3m", "share_of_atoms": 0.25, "formation_energy_eV_per_atom": -0.727, "structure_is_from": "the Materials Project"}, {"formula": "LaIr2Ga2", "space_group": "P4/nmm", "share_of_atoms": 0.156, "formation_energy_eV_per_atom": -0.823, "structure_is_from": "OQMD"}, {"formula": "Ir3Ga5", "space_group": "P-4n2", "share_of_atoms": 0.125, "formation_energy_eV_per_atom": -0.517, "structure_is_from": "the Materials Project"}], "energy_above_that_mixture_meV_per_atom": 69}, "structure": {"cell": {"a": 4.235, "c": 26.77}, "sites": [["La", "3a", 0, 0, 0], ["Rh", "3b", 0, 0, 0.5], ["Ir", "6c", 0, 0, 0.2315], ["Ga", "6c", 0, 0, 0.1324], ["Ga", "6c", 0, 0, 0.4051]], "relaxed_in": "r²SCAN", "before_relaxation": {"source": "a calculated one from the Alexandria database", "space_group": "R-3m", "cell": {"a": 4.281, "c": 26.709}, "sites": [["La", "3a", 0, 0, 0], ["Rh", "3b", 0, 0, 0.5], ["Ir", "6c", 0, 0, 0.2326], ["Ga", "6c", 0, 0, 0.1321], ["Ga", "6c", 0, 0, 0.4035]]}}, "notes_on_the_results": {"notes": ["No lower state came from starting with parallel or opposed spins."]}, "run_times": {"relaxation_and_ground_state": ["The learned potential PET-MAD, first guess at the structure, which DFT may not use (8 atoms): 9 s on 4 vCPUs (AMD EPYC).", "r²SCAN single point, 7 runs (8 atoms): from 7 s (392 k-points, light settings) to 26 s (338 k-points, spin-polarised, light settings) on 4 vCPUs, summing to 93 s.", "r²SCAN single point, 3 runs (16 atoms, spin-polarised, light settings): from 12 s (169 k-points) to 20 s (196 k-points) on 16 vCPUs (AMD EPYC), summing to 46 s.", "r²SCAN relaxation (8 atoms, 338 k-points, 5 steps): 9 s on 16 vCPUs (AMD EPYC).", "r²SCAN single point with band energies (8 atoms, 392 k-points, bands at 180 k-points): 9 s on 16 vCPUs (AMD EPYC).", "r²SCAN single point with density of states (8 atoms, 196 k-points, 1,568-point k-mesh for the density of states): 17 s on 4 vCPUs (AMD EPYC).", "r²SCAN+SOC single point with density of states (8 atoms, 196 k-points, 1,568-point k-mesh for the density of states): 24 s on 16 vCPUs (AMD EPYC).", "Together these used 31 vCPU-minutes."]}}